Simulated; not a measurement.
{"step": "CCCHO* + O* → CCCO* + OH*", "face": "Ru(10-15)", "about": "Part of a network of reactions for the thermal atomic layer deposition of Ru on itself. The slab was cut from the crystal at rev-vdW-DF2's lattice (a = 2.711, c = 4.276 Å), and is 7.2 Å thick, with its lowest 50% of atoms held. It has narrow (0001) terraces, between steps of both close-packed sorts. In rev-vdW-DF2's tests of this slab with Cl, CO and an adatom, a finer k-mesh than the energies' moved an energy of adsorption by up to 0.01 eV (0.6%), a wider cell (where the site was the same) by 0.01 eV (0.6%), and more held layers by 0.13 eV (7.0%), where the percentages are of those energies' mean size.", "method": "Plane-wave PAW DFT in our DFT code. rev-vdW-DF2 made the structures and vibrations, from starts that learned potentials proposed, and r²SCAN+rVV10, optB88-vdW and RPBE are single points on those structures. optB88-vdW is close kin to rev-vdW-DF2, so their agreement shows little, and RPBE has no dispersion, so it binds large fragments too weakly. A star marks what is adsorbed. Each fragment is alone in its cell on a clean face, where a film that grows is crowded and rough. Energies are electronic, with no zero-point energy unless they say so. The slab is Ru80, with its lowest 40 atoms held, in a cell of 1.35 nm² by 22.5 Å, with a dipole correction. Its k-mesh is 2×2 shifted for structures and 3×3 for energies, which are extrapolated from a Gaussian smearing of 0.2 eV. Each energy had a search for lower electronic states. rev-vdW-DF2's also tested for a magnet, and the other methods have spin only where it found one. Wavenumbers are with the slab held still, so by the reduced mass the stretch of a bond to one of its atoms is too low, by up to about half where that atom is much the lighter. Reactants and products are each at their lowest found, and apart, from runs that aren't among those timed here. Atoms count as bonded within 1.22 times the sum of their covalent radii plus 0.1 Å, and hollows of different stacking aren't told apart.", "search": "The learned potential PET-MAD began 18 scans and 40 guesses with the bonds half made, and refined the lowest, which it also tried at 24 other places. Another learned potential climbed from 32 copies of the lowest tops. DFT tried 1 of the lowest paths, and a lower one may exist. Moves between sites and conformers are taken to be faster than the step. One calculator jumped between all these structures, which is the likely cause of any warning on its trajectory's energy.", "known_errors": ["Against 15 barriers of small molecules on Ru, Rh, Ir and NiAl, derived from measurements (three are those of functionals that match molecular beams, one of them RPBE), the mean absolute error was 0.41 eV (46% of the mean size) in rev-vdW-DF2, 0.50 (55%) in r²SCAN+rVV10, 0.35 (39%) in optB88-vdW and 0.16 (18%) in RPBE. On average rev-vdW-DF2 put the 7 from the gas 0.56 eV (77%) too low, the 5 splittings on the surface 0.29 eV (31%) too low and the 3 recombinations 0.28 eV (22%) too high. In rev-vdW-DF2, 29 differences between them of over 0.2 eV (0.87 on average) were 58% off, and 86% had the right sign. So rev-vdW-DF2 missed our pass mark (0.2 eV and 25%, with differences under 50% off and 85% right in sign). RPBE met it. Trends between faces are barely tested. No measured case had a halogen, a precursor or a large ligand, or was on Mo or a silicide.", "A random 162 steps were searched again on PET-MAD alone, about three times as hard and from another seed. In rev-vdW-DF2 its top was over 0.1 eV lower (about 14% of a typical barrier) in 24, and that much higher in 11. Only 10 of the lower ones were converged saddles that lead to the products, and those were at most 0.5 eV lower.", "As a test of the program alone, VASP made r²SCAN+rVV10 single points on the same structures for 1099 steps of smaller fragments without spin. Its barriers differed from our DFT code's by a mean 0.004 eV (0.6% of their mean size), and by at most 0.03."], "outcome": "The top is a saddle that was converged on DFT's forces, with a negative curvature along its mode. DFT relaxations from its two sides gave the structures before and after it. Those could stop at 0.05 eV/Å, so either may be a shelf and no true minimum.", "top_above_the_reactants_eV": {"rev-vdW-DF2": 1.67, "r²SCAN+rVV10": 1.79, "optB88-vdW": 1.7, "RPBE": 1.88, "range": "0.21 eV, 12% of their mean size (0.12 eV without RPBE)"}, "reaction_energy_eV": {"rev-vdW-DF2": 0.27, "r²SCAN+rVV10": 0.34, "optB88-vdW": 0.28, "RPBE": 0.11, "range": "0.23 eV, 92% of their mean size (0.07 eV without RPBE)", "signs": "agree"}, "rates": {"about": "By transition-state theory, at kT/h over the highest in free energy of the top and the two sides, with no tunnelling, diffusion or count of equivalent paths. Where two fragments meet, a constant is per site, and is to be multiplied by both coverages. The adsorbate's atoms vibrate harmonically on a rigid slab, with imaginary modes and those under 50 cm⁻¹ raised to that, which understates the entropy of what is loosely bound.", "°C": [200, 300, 400], "forward": {"rev-vdW-DF2_zero_point_change_to_the_top_eV": -0.14, "rev-vdW-DF2_prefactor_over_the_top_at_300_°C_per_s": "1.2e+13", "log10_rate_constant_per_s": {"rev-vdW-DF2": [-3.3, -0.3, 1.7], "r²SCAN+rVV10": [-4.5, -1.4, 0.9], "optB88-vdW": [-3.6, -0.6, 1.5], "RPBE": [-5.4, -2.1, 0.2], "range": [2.1, 1.8, 1.5], "range_without_RPBE": [1.2, 1.1, 0.8]}}, "backward": {"rev-vdW-DF2_zero_point_change_to_the_top_eV": -0.11, "rev-vdW-DF2_prefactor_over_the_top_at_300_°C_per_s": "1.4e+12", "log10_rate_constant_per_s": {"rev-vdW-DF2": [-1.6, 0.8, 2.5], "r²SCAN+rVV10": [-2.1, 0.4, 2.1], "optB88-vdW": [-1.9, 0.6, 2.3], "RPBE": [-5.5, -2.5, -0.3], "range": [3.9, 3.3, 2.8], "range_without_RPBE": [0.5, 0.4, 0.4]}}}, "in_rev-vdW-DF2": {"apart": {"CCCHO*": "C to 3 Ru; C to 2 Ru; C to 1 Ru; O to 1 Ru", "O*": "O to 2 Ru", "CCCO*": "C to 3 Ru; C to 2 Ru; C to 1 Ru", "OH*": "O to 2 Ru"}, "along_the_path": {"before": {"eV_against_the_top_on_the_structures_mesh": -1.17, "parting_C3–H4_Å": 1.1, "forming_H4–O6_Å": 3.16, "bonded": "C to 4 Ru; C to 2 Ru; O to 1 Ru; O to 2 Ru"}, "top": {"eV_against_the_top_on_the_structures_mesh": 0.0, "parting_C3–H4_Å": 1.63, "forming_H4–O6_Å": 1.07, "bonded": "C to 4 Ru; C to 2 Ru; O to 1 Ru; O to 2 Ru"}, "after": {"eV_against_the_top_on_the_structures_mesh": -0.96, "parting_C3–H4_Å": 2.48, "forming_H4–O6_Å": 0.99, "bonded": "C to 4 Ru; C to 2 Ru; C to 1 Ru; O to 2 Ru"}}, "at_the_top": {"bonds_to_the_slab_Å": {"C1–Ru(s)": [2.08, 2.15, 2.22, 2.26], "C2–Ru(s)": [2.14, 2.21], "O5–Ru(s)": [2.2], "O6–Ru(s)": [2.03, 2.07]}, "own_bonds_Å": {"C1–C2": 1.42, "C2–C3": 1.43, "C3–O5": 1.25, "H4–O6": 1.07}, "bader_charge_e": -1.64, "bader_charges_e": {"C1": -0.5, "C2": -0.25, "C3": 0.67, "H4": 0.49, "O5": -1.07, "O6": -0.97}, "work_function_eV": {"clean": 4.87, "with_it": 5.07}, "d_band_centre_of_the_bonded_atoms_when_clean_eV": -1.44, "largest_move_of_a_slab_atom_Å": 0.09, "wavenumbers_cm-1": "299i 128 179 210 249 267 292 336 375 438 498 510 785 916 990 1238 1430 1897", "structure_Å": "C1 0.00 0.00 0.14; C2 -1.26 0.51 0.53; C3 -1.57 1.76 1.16; H4 -0.19 2.56 1.50; O5 -2.64 2.34 1.41; O6 0.82 2.89 1.38; Ru(s) -0.76 1.36 -1.44; Ru(s) -0.45 -1.35 -1.48; Ru(s) 1.55 1.62 -0.09; Ru(s) 1.75 -1.09 -0.12; Ru(s) -2.84 -0.23 -0.70; Ru(s) -3.18 2.51 -0.71; Ru(s) 1.22 4.24 -0.09"}}, "run_times": ["a search for a fragment's poses with the learned potential PET-MAD (85 atoms): 738 s on 16 vCPUs (Intel Xeon).", "a search for a step's saddles with the learned potential PET-MAD (86 atoms): 1,861 s on 16 vCPUs (Intel Xeon).", "rev-vdW-DF2 search for a saddle and its ends in our DFT code, with the learned potential PET-MAD choosing the steps (86 atoms): 2,057 s on 16 vCPUs (Intel Xeon).", "rev-vdW-DF2 relaxation of a slab in our DFT code (80 atoms): 45 s on 16 vCPUs (AMD EPYC).", "rev-vdW-DF2 single point on a slab in our DFT code, with a search for lower electronic states, 3 runs (80 to 86 atoms): 29 to 455 s each on 16 vCPUs (AMD EPYC).", "r²SCAN+rVV10 single point on a slab in our DFT code, with a search for lower electronic states, 2 runs (80 to 86 atoms): 156 to 552 s each on 16 vCPUs (AMD EPYC, Intel Xeon).", "optB88-vdW single point on a slab in our DFT code, with a search for lower electronic states, 2 runs (80 to 86 atoms): 54 to 107 s each on 16 vCPUs (AMD EPYC, Intel Xeon).", "RPBE single point on a slab in our DFT code, with a search for lower electronic states, 2 runs (80 to 86 atoms): 37 to 153 s each on 16 vCPUs (AMD EPYC, Intel Xeon).", "searches for saddles and their ends with a learned potential, and not DFT (86 atoms): 30 s on one shared H100.", "rev-vdW-DF2 force constants of an adsorbate by finite differences in our DFT code (86 atoms): 1,590 s on 16 vCPUs (Intel Xeon)."]}